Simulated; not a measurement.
{"material": "amorphous SiO₂/largely crystalline HfO₂ with an oxide layer of 75% Li and 25% Pr", "family": "dipole layers between amorphous silica and largely crystalline hafnia", "design": {"dopant": "Pr", "codopant": "Li", "share": 75}, "added_cations_1e14_per_cm2": {"Li": 5.44, "Pr": 1.81}, "method": "Learned potentials made this structure. NEP89 quenched the two films, and PET-MAD relaxed them, and then, with every mass set to 25 u, melted the middle of the stack at 5000 K, held it at 3200 K for 4.5 ps, cooled it to 1400 K in 9 ps and then to 100 K, and relaxed it. r²SCAN in our DFT code at 500 eV (PAW, Γ point, dipole correction) then relaxed it for up to 12 steps, towards 0.12 eV/Å. Atoms tagged 0 stayed where the potentials put them, and those tagged 2 moved as one body. The undoped stacks' and crystalline oxides' values were calculated beforehand in our DFT code, with the same PAW files. A threshold shift is the vacuum step of a blank, which is the same stack with a layer of HfO₂, less this stack's. The learned potential is poor for open 4f shells, so it melted La in place of Pr, and only the DFT relaxation tells the two apart. There Pr is trivalent, with its 4f electrons held in the core, so their levels are left out of the gap.", "check_against_measurements": "This method missed its check: for six elements, differences between mean shifts were 0.32 V off, where 0.25 was allowed and predicting no change gives 0.44. That supports a large change's direction, and not its size. The other quantities are unchecked. No measured shift was compared for Li. No measured shift was compared for Pr.", "limits": "There is no silicon channel, gate metal or fixed charge, and the layer was put at the interface by hand. The potentials have no explicit long-range electrostatics. PET-MAD's energies favour large dipoles more than r²SCAN's do, so it probably exaggerates differences between layers. The slab's free faces can set its gap. The melt's height is fixed by an assumed volume for each oxide, which the added thickness mostly repeats.", "note": "This is one small glass. Its step scatters from glass to glass by 0.6 to 1.2 V, depending on the layer, so only the mean of many is a prediction. A state's shares are as our DFT code divides it among the atoms, and another division would give other shares.", "caution": "Some of these results are doubtful; see the notes after them.", "zero_of_the_shifts": "The blank only adds HfO₂ to HfO₂, which should shift nothing, yet its vacuum step lies 0.26 ± 0.05 V from that of the stack with no layer, for an unknown cause. So the zero of these shifts is unsure by about that much, and those from the blank were mostly more negative than the measured ones.", "threshold_shift_of_all_cells_V": {"mean": -0.906, "standard_error": 0.068, "cells": 128, "mean_from_the_stack_with_no_layer": -0.641}, "r2SCAN": {"vacuum_step_hafnia_less_silica_eV": 0.452, "slab_gap_eV": 3.669, "highest_filled_state_shares": {"Si": 0.0, "O": 0.93, "Hf": 0.06, "Pr": 0.0, "Li": 0.01}, "lowest_empty_state_shares": {"Si": 0.36, "O": 0.6, "Hf": 0.0, "Pr": 0.0, "Li": 0.04}, "threshold_shift_V": -1.073, "largest_force_left_eV_per_angstrom": 0.076, "dopants": {"Li": {"effective_coordination_number": 2.88, "oxygen_bond_angstrom": 1.985, "share_of_its_oxygens_on_Si": 0.78, "share_of_its_oxygens_on_Hf": 0.28}, "Pr": {"effective_coordination_number": 5.5, "oxygen_bond_angstrom": 2.432, "share_of_its_oxygens_on_Si": 0.45, "share_of_its_oxygens_on_Hf": 0.64}}, "Si_O_Si_bridges": 39, "oxygens_on_one_Si": 18, "O_O_bonds": 0}, "structure_from_the_learned_potentials": {"cell_angstrom": [10.5, 10.5, 28.0], "elements": "Si O O Si Si O O O O Si O O O Si O Si O Si O O O O Si O Si Si Si Si O O Si O O O Si Si Si Si O O O O Si O O O Si O O O O O O O O Si O O O O O O O O O Si O Si O Si O Si O O O Hf O O Hf O Hf Hf Hf O O Hf Hf O Hf O O O Hf O Hf O O O O O Hf Hf O O Hf O Hf O O O O O O Hf Hf O O Hf O O O O O Hf O Hf O O O Hf O Hf O O O Hf Hf O O Hf O O O O O Pr Li Li Li O Li O Li O Li Pr O O", "tags": "01111010111010101101110001110011001101001000010100111111110111100010000121221121212121122221121111212221221111211112212212112222221221121211212111111111111111", "positions_angstrom": [[6.169, 8.598, 8.519], [8.591, 9.45, 11.861], [9.849, 3.141, 9.746], [8.605, 0.533, 11.472], [10.325, 1.645, 13.651], [3.147, 6.063, 6.76], [10.044, 7.724, 13.272], [7.966, 6.501, 6.016], [4.067, 7.649, 11.893], [6.753, 5.936, 12.887], [1.297, 0.547, 17.81], [3.481, 0.656, 8.179], [5.47, 0.912, 10.086], [1.668, 5.991, 7.45], [5.367, 7.87, 9.73], [1.436, 3.488, 6.15], [7.199, 8.784, 17.161], [2.584, 3.226, 13.257], [7.749, 8.847, 8.71], [8.398, 5.037, 15.08], [4.858, 3.178, 11.225], [1.108, 6.513, 11.538], [9.06, 3.06, 6.496], [9.16, 4.525, 7.141], [2.323, 1.757, 8.367], [8.928, 4.338, 13.763], [0.546, 6.458, 13.097], [1.213, 7.459, 10.211], [2.502, 4.258, 5.137], [5.231, 5.897, 5.36], [9.337, 8.392, 8.611], [10.311, 5.002, 13.125], [0.892, 1.212, 8.888], [1.892, 6.64, 8.929], [4.802, 6.735, 10.757], [2.757, 0.383, 17.199], [6.396, 6.218, 6.503], [3.129, 9.003, 11.892], [6.425, 4.864, 7.441], [9.197, 1.808, 7.53], [3.916, 5.464, 10.168], [5.918, 7.503, 7.359], [6.14, 3.351, 6.864], [2.119, 2.193, 6.814], [5.834, 2.175, 7.933], [2.924, 2.968, 9.333], [3.899, 4.96, 5.787], [2.268, 8.937, 13.249], [10.445, 3.09, 5.556], [4.702, 3.563, 6.114], [3.296, 7.498, 16.174], [1.154, 2.516, 13.416], [3.533, 1.845, 16.975], [7.297, 1.272, 11.942], [1.511, 6.601, 14.407], [3.605, 3.881, 10.57], [2.41, 3.878, 11.732], [9.015, 0.594, 9.845], [7.493, 2.953, 5.981], [7.798, 4.713, 12.641], [10.296, 8.234, 9.945], [9.891, 9.338, 7.507], [2.814, 10.371, 15.612], [9.209, 6.753, 8.347], [0.376, 6.528, 6.529], [5.028, 0.92, 8.598], [7.441, 7.429, 13.001], [9.854, 1.72, 9.012], [5.696, 10.062, 8.098], [9.309, 6.097, 6.899], [1.32, 4.409, 7.51], [8.64, 8.517, 13.175], [7.478, 10.215, 21.045], [7.466, 3.345, 16.9], [2.225, 2.479, 22.81], [5.729, 3.851, 21.335], [2.067, 6.417, 18.285], [0.477, 8.497, 16.608], [3.98, 6.434, 22.438], [9.811, 6.268, 18.397], [2.228, 3.849, 21.337], [5.222, 1.278, 11.965], [9.228, 9.101, 21.338], [5.867, 0.208, 16.116], [5.731, 5.289, 22.861], [6.097, 10.439, 18.045], [6.4, 4.65, 15.9], [7.477, 7.689, 20.854], [0.48, 6.436, 22.438], [0.476, 7.688, 20.853], [9.228, 7.73, 22.811], [2.866, 4.303, 14.399], [1.915, 8.599, 15.172], [5.73, 0.039, 22.861], [0.562, 4.702, 18.57], [0.963, 4.544, 16.666], [9.355, 3.65, 19.152], [5.524, 1.706, 18.663], [2.226, 7.729, 22.813], [3.892, 9.841, 17.843], [2.228, 9.1, 21.339], [7.48, 6.436, 22.437], [3.973, 7.688, 20.854], [3.68, 2.048, 13.324], [0.479, 1.186, 22.435], [0.478, 10.213, 21.047], [0.414, 7.93, 18.632], [5.246, 6.652, 18.589], [2.282, 3.727, 19.187], [7.224, 6.093, 17.102], [0.475, 2.437, 20.851], [10.427, 0.523, 14.757], [5.847, 4.01, 19.241], [7.481, 2.752, 18.704], [7.089, 7.354, 18.599], [9.228, 0.039, 22.861], [3.972, 2.437, 20.852], [4.635, 1.423, 15.089], [0.48, 4.965, 21.048], [2.229, 0.038, 22.862], [2.092, 8.846, 19.312], [5.726, 2.48, 22.807], [5.354, 0.079, 13.699], [2.605, 5.432, 16.009], [2.231, 5.288, 22.863], [3.979, 1.186, 22.436], [9.226, 2.48, 22.807], [3.979, 4.964, 21.048], [5.726, 7.73, 22.809], [9.229, 3.851, 21.335], [7.95, 0.852, 18.192], [7.479, 1.187, 22.434], [3.978, 10.213, 21.048], [9.292, 8.944, 19.12], [2.123, 8.75, 10.582], [5.728, 9.101, 21.337], [4.155, 3.23, 18.486], [7.474, 2.44, 20.851], [5.701, 2.991, 14.948], [3.69, 7.807, 18.553], [9.23, 5.289, 22.861], [4.266, 4.562, 16.881], [7.48, 4.966, 21.045], [10.028, 1.074, 12.12], [6.022, 5.978, 11.461], [6.018, 8.679, 14.959], [8.993, 5.689, 16.692], [0.975, 10.316, 10.482], [8.973, 4.65, 9.238], [8.249, 9.24, 14.555], [0.444, 3.565, 11.329], [9.164, 2.757, 13.931], [0.694, 1.063, 19.476], [5.874, 5.896, 14.243], [8.382, 10.411, 7.505], [9.297, 10.246, 16.602], [5.759, 8.93, 19.296], [3.698, 10.435, 11.574]]}, "structure_after_r2SCAN": {"cell_angstrom": [10.5, 10.5, 28.0], "elements": "Si O O Si Si O O O O Si O O O Si O Si O Si O O O O Si O Si Si Si Si O O Si O O O Si Si Si Si O O O O Si O O O Si O O O O O O O O Si O O O O O O O O O Si O Si O Si O Si O O O Hf O O Hf O Hf Hf Hf O O Hf Hf O Hf O O O Hf O Hf O O O O O Hf Hf O O Hf O Hf O O O O O O Hf Hf O O Hf O O O O O Hf O Hf O O O Hf O Hf O O O Hf Hf O O Hf O O O O O Pr Li Li Li O Li O Li O Li Pr O O", "tags": "01111010111010101101110001110011001101001000010100111111110111100010000121221121212121122221121111212221221111211112212212112222221221121211212111111111111111", "positions_angstrom": [[6.169, 8.598, 8.519], [8.644, 9.465, 11.833], [9.828, 3.13, 9.757], [8.653, 0.552, 11.479], [10.386, 1.71, 13.615], [3.147, 6.063, 6.76], [10.074, 7.706, 13.207], [7.966, 6.501, 6.016], [3.968, 7.614, 11.815], [6.798, 6.004, 12.864], [1.445, 0.592, 17.753], [3.481, 0.656, 8.179], [5.555, 0.92, 10.059], [1.668, 5.991, 7.45], [5.384, 7.877, 9.733], [1.436, 3.488, 6.15], [7.34, 8.84, 17.091], [2.667, 3.259, 13.229], [7.749, 8.847, 8.71], [8.482, 5.109, 14.988], [4.923, 3.178, 11.153], [1.175, 6.57, 11.505], [9.06, 3.06, 6.496], [9.16, 4.525, 7.141], [2.323, 1.757, 8.367], [9.008, 4.416, 13.675], [0.635, 6.494, 13.068], [1.239, 7.5, 10.184], [2.502, 4.258, 5.137], [5.231, 5.897, 5.36], [9.327, 8.39, 8.58], [10.421, 5.029, 13.069], [0.892, 1.212, 8.888], [1.892, 6.64, 8.929], [4.792, 6.728, 10.729], [2.903, 0.44, 17.138], [6.396, 6.218, 6.503], [3.121, 9.031, 11.823], [6.425, 4.864, 7.441], [9.197, 1.808, 7.53], [3.972, 5.452, 10.075], [5.918, 7.503, 7.359], [6.14, 3.351, 6.864], [2.119, 2.193, 6.814], [5.834, 2.175, 7.933], [2.938, 2.975, 9.307], [3.899, 4.96, 5.787], [2.248, 9.018, 13.169], [10.445, 3.09, 5.556], [4.702, 3.563, 6.114], [3.529, 7.571, 16.028], [1.218, 2.563, 13.319], [3.681, 1.901, 16.926], [7.36, 1.316, 11.923], [1.62, 6.652, 14.353], [3.661, 3.884, 10.526], [2.503, 3.921, 11.707], [9.074, 0.556, 9.847], [7.493, 2.953, 5.981], [7.898, 4.844, 12.542], [10.312, 8.272, 9.899], [9.866, 9.315, 7.451], [2.95, 10.425, 15.555], [9.209, 6.753, 8.347], [0.376, 6.528, 6.529], [5.028, 0.92, 8.598], [7.439, 7.518, 12.978], [9.854, 1.72, 9.012], [5.696, 10.062, 8.098], [9.309, 6.097, 6.899], [1.32, 4.409, 7.51], [8.701, 8.536, 13.153], [7.651, 10.271, 20.97], [7.624, 3.462, 16.853], [2.397, 2.536, 22.736], [5.901, 3.907, 21.26], [2.259, 6.477, 18.128], [0.66, 8.536, 16.542], [4.153, 6.491, 22.363], [9.98, 6.294, 18.331], [2.4, 3.906, 21.263], [5.282, 1.278, 11.941], [9.4, 9.158, 21.263], [6.01, 0.274, 16.068], [5.903, 5.346, 22.786], [6.268, 10.507, 17.984], [6.473, 4.701, 15.872], [7.649, 7.746, 20.779], [0.653, 6.492, 22.363], [0.648, 7.744, 20.778], [9.4, 7.787, 22.736], [2.957, 4.323, 14.375], [2.087, 8.642, 15.119], [5.902, 0.096, 22.786], [0.719, 4.718, 18.495], [1.127, 4.564, 16.604], [9.522, 3.685, 19.071], [5.696, 1.763, 18.606], [2.398, 7.786, 22.738], [4.051, 9.907, 17.779], [2.4, 9.156, 21.264], [7.652, 6.492, 22.362], [4.145, 7.744, 20.78], [3.763, 2.076, 13.291], [0.651, 1.243, 22.361], [0.65, 10.27, 20.972], [0.594, 7.952, 18.565], [5.413, 6.696, 18.532], [2.457, 3.801, 19.121], [7.349, 6.189, 17.003], [0.647, 2.494, 20.776], [10.49, 0.659, 14.777], [6.014, 4.069, 19.168], [7.65, 2.802, 18.634], [7.247, 7.404, 18.533], [9.4, 0.096, 22.786], [4.144, 2.494, 20.777], [4.77, 1.471, 15.05], [0.652, 5.022, 20.973], [2.401, 0.095, 22.787], [2.262, 8.881, 19.237], [5.898, 2.537, 22.732], [5.446, 0.092, 13.666], [2.758, 5.494, 15.977], [2.403, 5.344, 22.788], [4.151, 1.243, 22.361], [9.398, 2.537, 22.732], [4.151, 5.021, 20.973], [5.898, 7.787, 22.734], [9.401, 3.908, 21.26], [8.118, 0.913, 18.104], [7.651, 1.244, 22.359], [4.15, 10.27, 20.973], [9.479, 8.999, 19.009], [2.106, 8.83, 10.508], [5.9, 9.158, 21.262], [4.322, 3.281, 18.447], [7.646, 2.496, 20.776], [5.85, 3.031, 14.875], [3.884, 7.882, 18.507], [9.402, 5.346, 22.786], [4.427, 4.616, 16.82], [7.652, 5.023, 20.97], [10.086, 1.066, 12.107], [6.008, 6.013, 11.469], [6.141, 8.701, 14.968], [9.093, 5.662, 16.639], [0.607, 10.135, 10.398], [8.85, 4.631, 9.411], [8.376, 9.271, 14.536], [0.527, 3.516, 11.366], [9.213, 2.828, 13.789], [0.815, 1.103, 19.407], [5.934, 5.951, 14.224], [8.384, 10.402, 7.445], [9.433, 10.207, 16.579], [5.917, 8.979, 19.218], [3.83, 10.397, 11.529]]}, "notes_on_the_results": {"known_limit": "Where our DFT code holds a lanthanide's 4f shell in the core, it uses pslibrary's PAW files with an added f projector. That projector was set by agreement with VASP, so a repeat in VASP isn't wholly independent. "}, "run_times": ["melt and quench of 2 cells with the learned potential PET-MAD, 64 runs (158 atoms): 2,025 to 6,160 s each on 4 vCPUs (AMD EPYC, Intel Xeon).", "r²SCAN relaxation in our DFT code, 128 runs (158 atoms): 114 to 981 s each on 16 vCPUs (AMD EPYC, Intel Xeon).", "HSE06 single point in our DFT code, 4 runs (158 atoms): 711 to 928 s each on 16 vCPUs (Intel Xeon)."]}